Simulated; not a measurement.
{"formula": "Y3Al2Si4", "space_group": "C2/m", "property": "plasma frequency and Fermi velocity", "method": {"name": "r²SCAN", "program": "The DFT code and BoltzTraP2 26.3.1", "known_error": "In our tests on 28 metals, its plasma frequencies missed the measured ones by 13% in the median and were mostly too high, most of all in the magnets Fe and FeSn, at 1.7 and 2.6 times the measured."}, "notes": ["BoltzTraP2 interpolated the bands from 7050 irreducible k-points. The sums over the Fermi surface are at 300 K, without spin–orbit coupling. The plasma frequency is Drude's, unscreened. All electrons are taken to have one mean free path λ, which isn't calculated. Correlations that make electrons heavier are left out."], "values": {"plasma_frequency_eV": 4.06, "rms_fermi_velocity_1e5_m_per_s": 5.66, "resistivity_times_mean_free_path_1e-16_ohm_m2": 18.0, "lowest_plasma_frequency_eV": 3.42, "highest_plasma_frequency_eV": 4.61, "resistivity_times_mean_free_path_along_best_axis_1e-16_ohm_m2": 14.6, "resistivity_times_mean_free_path_along_worst_axis_1e-16_ohm_m2": 23.4}, "structure": {"cell": {"a": 10.712, "b": 4.159, "c": 8.17, "beta": 102.56}, "sites": [["Y", "2a", 0, 0, 0], ["Y", "4i", 0.3358, 0, 0.3291], ["Al", "4i", 0.387, 0, 0.7229], ["Si", "4i", 0.0597, 0, 0.3925], ["Si", "4i", 0.279, 0, 0.9506]], "relaxed_in": "r²SCAN", "starting_structure": "a calculated one from the Alexandria database"}, "ground_state": {"method": "r²SCAN", "program": "dft", "energy_above_hull_meV_per_atom": 57, "magnetic_order": "none"}, "notes_on_the_results": {"notes": ["The plasma frequency is 4.61 eV along b, 4.06 along [10−1] and 3.42 at 16° from [101], with a root mean square of 4.06. On their own k-mesh, these sums have 0.39 states per eV and atom at the Fermi level.", "The resistivity times λ is 14.6 × 10⁻¹⁶ Ω m² along b, 18.1 at 8° from [10−1] and 23.4 at 23° from [101], with a harmonic mean of 18.0."]}, "run_times": {"this_property": ["r²SCAN single point with band energies, 12 runs (9 atoms, 240 k-points): from 7 s (bands at 134 k-points) to 34 s (bands at 2,350 k-points) on 16 vCPUs (AMD EPYC), summing to 3.6 min.", "BoltzTraP2, band interpolation and Boltzmann transport, 4 runs (9 atoms): from 5 s (5 bands, 134 irreducible k-points) to 49 s (6 bands, 2,684 irreducible k-points) on 4 vCPUs, summing to 68 s.", "BoltzTraP2, band interpolation and Boltzmann transport (9 atoms, 6 bands, 7,050 irreducible k-points): 2.3 min on 32 vCPUs (AMD EPYC).", "Together these used 2.3 vCPU-hours."]}}